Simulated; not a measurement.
{"material": "amorphous Al₂SiO₅", "defect": "interstitial Ag", "method": "These results are calculated by density functional theory, in the hybrid HSE06 unless a key names another functional. The film is modelled by 6 periodic cells, with no surface, which were chosen from 8 for a low energy, a wide gap and few dangling bonds. First the learned potential PET-MAD-S 1.6 quenched them from the melt at about 70 K/ps, with springs to keep hot anions from pairing. r²SCAN then aged each by keeping whichever of over 100 local disturbances lowered it, and r²SCAN+rVV10 relaxed it to zero stress. Plain r²SCAN then relaxed its atoms once more. Each site is a random hollow of a cell. The film only relaxes about the defect, and isn't melted or annealed with it, so an impurity that was there during growth may be bonded otherwise. The search can move the defect by a bond or more, and to another place at each charge. Our plane-wave PAW DFT code relaxed each charge at fixed volume and spin, first in r²SCAN (500 eV) from distorted starts and from the neighbouring charges' structures, and then in HSE06 (450 eV) from the best of those, at the k-point (¼, ¼, ¼), with Γ too for the band edges. Spin–orbit coupling and zero-point motion are left out. Charged cells have Kumagai and Oba's correction, and vertical levels that of Gake et al., both in our own code, with the film's dielectric constants from perturbation theory in r²SCAN, at Γ in one to three of its cells.", "known_error": "In our tests, mostly on vacancies, H and main-group guests in oxides and nitrides, a site's thermodynamic level in HSE06 moved by 0.05 eV in VASP at the same structures (root mean square), by 0.2 in a cell four times as large, and by 0.2 with 60% more starts, which moved a mean of six sites by 0.1. Most hardly moved, and a few by 1 eV or more. Those starts moved HSE06's vertical levels by 0.4 eV, and formation energies in both HSE06 and r²SCAN by 0.2, apart from two sites in Si₃N₄. Where we compared them, HSE06's gaps of such cells lay from about 1.5 eV under measured ones (SiO₂ and AlN) to about 1 over (Nb₂O₅), so whether a level near an edge is in a real film's gap isn't settled.", "check_against_measurements": "In HSE06, eleven vertical levels in amorphous oxides were 0.9 eV from measured absorption, photoemission and detrapping energies (root mean square), which misses our bar of 0.6, though an absorption also has the attraction that these leave out. The error in a change was 1.2 eV, against 2.1 for predicting none. HSE06's thermodynamic levels in two silicate glasses failed against redox potentials in melts: under 80% of pairs were in order, and changes were worse than predicting none. A melt compensates each charge and these cells don't, and the errors follow the defect's charge, by about 1 eV for each unit.", "warnings": ["Some of these results are doubtful; see the notes after them."], "definitions": "A level is the Fermi level at which two relaxed charges are equal in energy, whatever barrier lies between them. A vertical level keeps the atoms of its first charge, and has no attraction between electron and hole. Each method's edges are its own highest filled and lowest empty levels of the same cell with nothing added. They can be tail states, and they and the film's own traps can lie on the miscoordinated atoms that a fast quench leaves. U is the level at which a charge gains an electron less that at which it loses one. It is given only at sites where every carrier is on or beside the defect, and the spin on the Ag changes in both steps with no bond between anions made or broken, so its mean needn't be the difference of the mean levels. A carrier counts as spread if under about half of it lies in a sphere of 15 atoms' volume. So small a cell can't hold a shallow, hydrogen-like state. A state with no unpaired electron is spin-restricted. Each method has its own state of each charge, which is the lowest that it found, except that one with a spread carrier has to be 0.7 eV lower to count, and one with a carrier trapped elsewhere 0.5 eV. Charges that weren't tried can be lower, as the film itself can trap further carriers. A bond is any contact within 0.45 Å of the covalent radii's sum that no third atom bridges at over 80°. Formation energies have the Fermi level at the method's own valence edge, and exchange atoms with fcc Ag. They leave out what the glass itself gained, where undoing the defect shows a gain. If the Ag held all the change, its formal valence would be the charge.", "charges_tried": ["+2", "+1", "0", "−1"], "charges_left_out_as_too_large_for_the_cell": ["+3"], "sites": 6, "levels": [{"charges": "+2/+1", "above_valence_edge_in_hse06_ev": {"mean": 0.2, "standard_deviation": 0.31, "sites": 6}, "below_conduction_edge_in_hse06_ev": {"mean": 5.54, "standard_deviation": 0.27, "sites": 6}, "above_valence_edge_by_site_in_hse06_ev": [0.32, 0.66, 0.35, 0.11, -0.2, -0.04], "above_valence_edge_where_all_carriers_are_on_or_beside_the_defect_in_hse06_ev": {"mean": -0.04, "standard_deviation": 0.15, "sites": 3}, "above_valence_edge_in_r2scan_ev": {"mean": -0.42, "standard_deviation": 0.23, "sites": 6}, "notes_on_hse06": ["At 3 of the 6 sites a carrier lies mainly on the film's atoms beyond the defect's first neighbours at charge +2, in a trap that the film has anyway or that the defect made.", "At 2 of the 6 sites it lies below the valence edge, so charge +2 is at best metastable."]}, {"charges": "+1/0", "above_valence_edge_in_hse06_ev": {"mean": 4.53, "standard_deviation": 0.12, "sites": 6}, "below_conduction_edge_in_hse06_ev": {"mean": 1.2, "standard_deviation": 0.22, "sites": 6}, "above_valence_edge_by_site_in_hse06_ev": [4.47, 4.54, 4.38, 4.47, 4.73, 4.62], "above_valence_edge_in_r2scan_ev": {"mean": 3.61, "standard_deviation": 0.12, "sites": 6}}, {"charges": "0/−1", "above_valence_edge_in_hse06_ev": {"mean": 4.23, "standard_deviation": 0.35, "sites": 6}, "below_conduction_edge_in_hse06_ev": {"mean": 1.51, "standard_deviation": 0.32, "sites": 6}, "above_valence_edge_by_site_in_hse06_ev": [4.32, 3.99, 4.37, 4.77, 3.76, 4.16], "above_valence_edge_in_r2scan_ev": {"mean": 3.32, "standard_deviation": 0.35, "sites": 6}}, {"charges": "+1/−1", "above_valence_edge_in_hse06_ev": {"mean": 4.38, "standard_deviation": 0.13, "sites": 6}, "below_conduction_edge_in_hse06_ev": {"mean": 1.36, "standard_deviation": 0.16, "sites": 6}, "above_valence_edge_by_site_in_hse06_ev": [4.4, 4.26, 4.38, 4.62, 4.25, 4.39], "above_valence_edge_in_r2scan_ev": {"mean": 3.47, "standard_deviation": 0.14, "sites": 6}}], "vertical_levels": [{"from_charge": "+2", "to_charge": "+1", "above_valence_edge_in_hse06_ev": {"mean": 1.52, "standard_deviation": 0.23, "sites": 3}, "below_conduction_edge_in_hse06_ev": {"mean": 4.15, "standard_deviation": 0.13, "sites": 3}, "above_valence_edge_by_site_in_hse06_ev": [null, null, null, 1.74, 1.53, 1.29], "notes_on_hse06": ["At 3 of the 6 sites there is no value, as a carrier lay away from the defect, the orbital nearest the gap wasn't the defect's, the changed state wasn't found on it, or a calculation failed. The mean leaves such sites out."]}, {"from_charge": "+1", "to_charge": "+2", "above_valence_edge_in_hse06_ev": {"mean": -1.03, "sites": 1}, "below_conduction_edge_in_hse06_ev": {"mean": 6.6, "sites": 1}, "above_valence_edge_by_site_in_hse06_ev": [null, null, null, null, null, -1.03], "notes_on_hse06": ["At 5 of the 6 sites there is no value, as a carrier lay away from the defect, the orbital nearest the gap wasn't the defect's, the changed state wasn't found on it, or a calculation failed. The mean leaves such sites out.", "At 1 of the 6 sites it lies within the valence band."]}, {"from_charge": "0", "to_charge": "+1", "above_valence_edge_in_hse06_ev": {"mean": 2.56, "standard_deviation": 0.3, "sites": 6}, "below_conduction_edge_in_hse06_ev": {"mean": 3.18, "standard_deviation": 0.35, "sites": 6}, "above_valence_edge_by_site_in_hse06_ev": [2.9, 2.34, 2.13, 2.83, 2.67, 2.47]}, {"from_charge": "0", "to_charge": "−1", "above_valence_edge_in_hse06_ev": {"mean": 5.65, "standard_deviation": 0.15, "sites": 6}, "below_conduction_edge_in_hse06_ev": {"mean": 0.08, "standard_deviation": 0.2, "sites": 6}, "above_valence_edge_by_site_in_hse06_ev": [5.71, 5.56, 5.47, 5.91, 5.66, 5.63], "notes_on_hse06": ["At 2 of the 6 sites it lies within the conduction band."]}, {"from_charge": "−1", "to_charge": "0", "above_valence_edge_in_hse06_ev": {"mean": 2.52, "standard_deviation": 0.36, "sites": 6}, "below_conduction_edge_in_hse06_ev": {"mean": 3.22, "standard_deviation": 0.36, "sites": 6}, "above_valence_edge_by_site_in_hse06_ev": [2.28, 2.16, 2.72, 3.14, 2.27, 2.57]}], "u_by_charge_in_hse06_ev": {"+1": {"mean": 4.65, "standard_deviation": 0.28, "sites": 3}, "0": {"mean": -0.31, "standard_deviation": 0.45, "sites": 6}}, "states_in_hse06": [{"charge": "+2", "sites_by_where_its_carriers_lie": {"some trapped elsewhere in the film": 3, "on or beside the defect": 3}, "sites_where_it_is_the_lowest_of_the_charges_tried_somewhere_in_the_gap": 4, "sites_by_unpaired_electrons": {"1": 6}, "sites_by_element_with_most_spin": {"O": 3, "Ag": 3}, "the_guests_spin_and_bonds_are_of": "the 3 of these sites with no carrier elsewhere", "spin_on_the_added_Ag_where_the_state_has_unpaired_electrons": {"mean": 0.47, "standard_deviation": 0.02, "sites": 3}, "bonds_of_the_added_Ag": {"O": {"mean_number": 4.3, "mean_length_angstrom": 2.26}}, "formation_energy_in_r2scan_ev": {"mean": -0.55, "standard_deviation": 0.4, "sites": 6}}, {"charge": "+1", "sites_by_where_its_carriers_lie": {"on or beside the defect": 6}, "sites_where_it_is_the_lowest_of_the_charges_tried_somewhere_in_the_gap": 6, "sites_by_unpaired_electrons": {"0": 6}, "bonds_of_the_added_Ag": {"O": {"mean_number": 3.2, "mean_length_angstrom": 2.4}}, "formation_energy_in_r2scan_ev": {"mean": -0.98, "standard_deviation": 0.35, "sites": 6}}, {"charge": "0", "sites_by_where_its_carriers_lie": {"on or beside the defect": 6}, "sites_where_it_is_the_lowest_of_the_charges_tried_somewhere_in_the_gap": 1, "sites_by_unpaired_electrons": {"1": 6}, "sites_by_element_with_most_spin": {"Ag": 5, "Al": 1}, "spin_on_the_added_Ag_where_the_state_has_unpaired_electrons": {"mean": 0.4, "standard_deviation": 0.1, "sites": 6}, "bonds_of_the_added_Ag": {"O": {"mean_number": 1.2, "mean_length_angstrom": 2.43}, "Al": {"mean_number": 1.0, "mean_length_angstrom": 2.8}}, "formation_energy_in_r2scan_ev": {"mean": 2.64, "standard_deviation": 0.4, "sites": 6}}, {"charge": "−1", "sites_by_where_its_carriers_lie": {"on or beside the defect": 6}, "sites_where_it_is_the_lowest_of_the_charges_tried_somewhere_in_the_gap": 6, "sites_by_unpaired_electrons": {"0": 6}, "bonds_of_the_added_Ag": {"Al": {"mean_number": 1.8, "mean_length_angstrom": 2.63}, "O": {"mean_number": 1.5, "mean_length_angstrom": 2.39}}, "formation_energy_in_r2scan_ev": {"mean": 5.96, "standard_deviation": 0.39, "sites": 6}}], "film": {"cells": 6, "atoms_in_a_cell": {"Al": 28, "O": 70, "Si": 14}, "atoms_of_all_its_cells_by_number_of_bonds_in_r2scan": {"Al": {"4": 94, "5": 68, "6": 6}, "O": {"2": 172, "3": 244, "4": 4}, "Si": {"4": 80, "5": 4}}, "density_in_r2scan_rvv10_g_per_cm3": 2.79, "static_dielectric_constant_in_r2scan": 6.5, "electronic_dielectric_constant_in_r2scan": 2.54, "gap_in_hse06_ev": 5.74, "gap_in_r2scan_ev": 4.6, "cells_found_to_trap_one_hole_stably_with_nothing_added_in_hse06": "6 of 6", "level_of_that_hole_above_valence_edge_in_hse06_ev": {"mean": 0.53, "standard_deviation": 0.25, "sites": 6}, "cells_found_to_trap_one_electron_stably_with_nothing_added_in_hse06": "3 of 6"}, "notes_on_the_results": {"warnings": ["HSE06 often shares a hole between two O in silica, as at five of our six sites of Al there, where spin resonance finds it on one."]}, "run_times": ["a batch of r²SCAN relaxations in our DFT code, 115 runs (112 to 113 atoms): 14 to 585 s each on 16 vCPUs (AMD EPYC, Intel Xeon).", "a batch of r²SCAN single points in our DFT code, 6 runs (112 atoms): 9 to 12 s each on 16 vCPUs (AMD EPYC).", "a batch of HSE06 relaxations in our DFT code, 41 runs (112 to 113 atoms): 48 to 785 s each on 16 vCPUs (AMD EPYC, Intel Xeon).", "a batch of HSE06 single points in our DFT code, 12 runs (112 to 113 atoms): 20 to 3,847 s each on 16 vCPUs (AMD EPYC)."]}